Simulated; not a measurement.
{"formula": "NdCuW2O8", "space_group": "P-1", "property": "electric field gradients and quadrupole couplings", "method": {"name": "r²SCAN", "program": "our DFT code", "known_error": "In our tests on 74 crystals, 83 quadrupole couplings of various elements lay typically 10% from the measured ones, and within 25% four times in five, though small ones can be far off."}, "notes": ["The gradients are for atoms at rest. Vzz is the tensor's principal value of largest size. A coupling is the size of eQVzz/h, for the isotope's tabulated quadrupole moment Q (Stone, IAEA, INDC(NDS)-0833, 2021). A site's number counts its element's sites in the structure's order.", "Spin–orbit coupling is left out, which can move the gradients at and beside W. In our tests it moved some heavy elements' by next to nothing, and Bi's in Bi₂Se₃ by over half.", "We haven't compared a gradient at W with measurement, so the known error doesn't cover it.", "Any hyperfine field from the 4f moments of Nd is left out.", "The remaining notes are on the crystal's structure and ground state.", "Nd is calculated as trivalent, with its 4f electrons held in the core, so their moment and levels are left out. Its PAW file is pslibrary's, regenerated with an added f projector that was set by agreement with VASP.", "r²SCAN binds monovalent Cu in oxides too weakly against divalent Cu and the metal, by about 0.1 eV for each Cu atom in our test against measurement. So it makes Cu₂O unstable against CuO and Cu, though the real one is stable.", "r²SCAN puts Cu's and Ag's filled d levels too high, so such a compound's gap is typically 0.8 to 1.5 eV too narrow, and can close.", "The ground state's values with spin–orbit coupling are our DFT code's without it, plus the changes that VASP finds in r²SCAN, since our DFT code can't add it with our PAW files that hold 4f electrons in the core."], "caution": "Some of these results are doubtful; see the notes after them.", "structure": {"cell": {"a": 4.984, "b": 6.048, "c": 6.256, "alpha": 109.22, "beta": 92.51, "gamma": 111.18}, "sites": [["Nd", "1a", 0, 0, 0], ["Cu", "1f", 0.5, 0, 0.5], ["W", "2i", 0.2435, 0.4772, 0.6652], ["O", "2i", 0.0266, 0.6879, 0.66], ["O", "2i", 0.0126, 0.2579, 0.7756], ["O", "2i", 0.4641, 0.2976, 0.5224], ["O", "2i", 0.5068, 0.2759, 0.0836]], "relaxed_in": "r²SCAN", "starting_structure": "a calculated one from the Materials Project"}, "values": {"sites": {"Nd": {"Vzz_1e21_V_per_m2": null}, "Cu": {"Vzz_1e21_V_per_m2": -8.7, "asymmetry": 0.47, "Vzz_axis": "towards a neighbouring O", "isotope": "63Cu", "quadrupole_coupling_size_MHz": 46.3, "highest_NQR_line_MHz": 24.0}, "W": {"Vzz_1e21_V_per_m2": 21.0, "asymmetry": 0.91}, "O1": {"Vzz_1e21_V_per_m2": 2.84, "asymmetry": 0.56, "isotope": "17O", "quadrupole_coupling_size_MHz": 1.76, "highest_NQR_line_MHz": 0.499}, "O2": {"Vzz_1e21_V_per_m2": 1.04, "asymmetry": 0.76, "isotope": "17O", "quadrupole_coupling_size_MHz": 0.641, "highest_NQR_line_MHz": 0.176}, "O3": {"Vzz_1e21_V_per_m2": 3.89, "asymmetry": 0.8, "isotope": "17O", "quadrupole_coupling_size_MHz": 2.41, "highest_NQR_line_MHz": 0.658}, "O4": {"Vzz_1e21_V_per_m2": -1.81, "asymmetry": 0.74, "isotope": "17O", "quadrupole_coupling_size_MHz": 1.12, "highest_NQR_line_MHz": 0.31}}}, "ground_state": {"method": "r²SCAN", "program": "our DFT code", "energy_above_hull_meV_per_atom": 35, "magnetic_order_without_4f_moments": "none"}, "notes_on_the_results": {"notes": ["In 10²¹ V/m², Vzz comes out as +14.6 (asymmetry 0.50) at Nd. That isn't given as a value, since the 4f electrons are frozen as a round shell, which leaves out their own gradient.", "By Löwdin's projections, Cu's d orbitals hold 9.69 electrons, and dxy + dx²−y² − (dxz + dyz)/2 − dz² is +0.25, with z along the axis of Vzz. These counts move charge from anions to cations, so they compare only between sites with like neighbours, and to about 0.03 electron. A positive imbalance makes Vzz more positive, but uneven p orbitals, which aren't counted, often outweigh it.", "Where the asymmetry is near 1, Vzz's sign and axis say little."]}, "run_times": {"this_property": ["Our DFT code, r²SCAN single point with electric field gradients (12 atoms, 240 k-points): 14 s on 16 vCPUs (AMD EPYC).", "Our DFT code, r²SCAN single point (12 atoms, 240 k-points): 12 s on 16 vCPUs (AMD EPYC).", "Together these used 6.9 vCPU-minutes."]}}